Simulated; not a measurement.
{"series": "Responses to fields and strains: ZrO2 with n Ca on cation sites and 2n Ta on cation sites, in a cell of 32 formula units, stress-free", "what_changes": "the number n", "about": "These values are gathered from the members' own records, and the series may have further members that aren't given here. A pair of members is compared in the methods that have both. The methods disagree on it if two put it in opposite orders, each by more than any stated margin, and it's otherwise too close to tell if one is within that margin. Signs are counted likewise. A percentage is null where the mean size is within the margin. Agreement between methods doesn't show that they're right.", "quantities": [{"quantity": "the polar phase's mean static permittivity", "methods_and_checks": ["DFT, for one domain at 0 K, from structures that the learned potential PET-MAD proposed. Each functional has its own relaxations. Against measurements, the static permittivity of stress-free cells in r²SCAN+rVV10 had errors of −31 to +145% (8 values) in HfO2 and its alloys and −11 to +27% (6 values) in ZrO2 and its alloys."], "members": [{"member": "n = 0 (Zr32O64)", "r²SCAN+rVV10": 25.0, "r²SCAN": 25.8, "PBEsol": 26.4, "LDA": 24.5, "HSE06": 24.8}, {"member": "n = 1 (Zr29Ta2CaO64)", "r²SCAN+rVV10": 25.3, "r²SCAN": 26.2, "PBEsol": 26.6, "LDA": 24.7, "HSE06": 25.2}, {"member": "n = 2 (Zr26Ta4Ca2O64)", "r²SCAN+rVV10": 27.4, "r²SCAN": 28.6, "PBEsol": 28.4, "LDA": 25.9, "HSE06": 27.2}], "agreement": {"margin": 0.3, "all methods": {"on_each_member's_sign": {"agree": 3, "disagree": 0}, "on_each_pair's_order": {"agree": 2, "disagree": 0, "too_close_to_tell": 1}}, "r²SCAN against r²SCAN+rVV10": {"on_each_member's_sign": {"agree": 3, "disagree": 0}, "on_each_pair's_order": {"agree": 2, "disagree": 0, "too_close_to_tell": 1}, "mean_difference": 0.967, "mean_absolute_difference_as_percent_of_the_mean_size": 3.7, "mean_absolute_difference_in_changes_between_members_as_percent_of_their_mean_size": 16.7}, "PBEsol against r²SCAN+rVV10": {"on_each_member's_sign": {"agree": 3, "disagree": 0}, "on_each_pair's_order": {"agree": 2, "disagree": 0, "too_close_to_tell": 1}, "mean_difference": 1.23, "mean_absolute_difference_as_percent_of_the_mean_size": 4.8, "mean_absolute_difference_in_changes_between_members_as_percent_of_their_mean_size": 16.7}, "LDA against r²SCAN+rVV10": {"on_each_member's_sign": {"agree": 3, "disagree": 0}, "on_each_pair's_order": {"agree": 2, "disagree": 0, "too_close_to_tell": 1}, "mean_difference": -0.867, "mean_absolute_difference_as_percent_of_the_mean_size": 3.3, "mean_absolute_difference_in_changes_between_members_as_percent_of_their_mean_size": 41.7}, "HSE06 against r²SCAN+rVV10": {"on_each_member's_sign": {"agree": 3, "disagree": 0}, "on_each_pair's_order": {"agree": 2, "disagree": 0, "too_close_to_tell": 1}, "mean_difference": -0.167, "mean_absolute_difference_as_percent_of_the_mean_size": 0.6, "mean_absolute_difference_in_changes_between_members_as_percent_of_their_mean_size": 4.2}}}, {"quantity": "the polar phase's e33, in C/m²", "methods_and_checks": ["DFT, for one domain at 0 K, from structures that the learned potential PET-MAD proposed. Each functional has its own relaxations. Signs are for an axis along the polarisation, as counted from the fluorite structure. This quantity wasn't checked against measurements in HfO2 or ZrO2."], "members": [{"member": "n = 0 (Zr32O64)", "r²SCAN+rVV10": -1.66, "r²SCAN": -1.48, "PBEsol": -1.56, "LDA": -1.78, "HSE06": -1.41}, {"member": "n = 1 (Zr29Ta2CaO64)", "r²SCAN+rVV10": -1.62, "r²SCAN": -1.45, "PBEsol": -1.5, "LDA": -1.72, "HSE06": -1.38}, {"member": "n = 2 (Zr26Ta4Ca2O64)", "r²SCAN+rVV10": -1.51, "r²SCAN": -1.43, "PBEsol": -1.3, "LDA": -1.39, "HSE06": -1.33}], "agreement": {"margin": 0.015, "all methods": {"on_each_member's_sign": {"agree": 3, "disagree": 0}, "on_each_pair's_order": {"agree": 3, "disagree": 0}}, "r²SCAN against r²SCAN+rVV10": {"on_each_member's_sign": {"agree": 3, "disagree": 0}, "on_each_pair's_order": {"agree": 3, "disagree": 0}, "mean_difference": 0.143, "mean_absolute_difference_as_percent_of_the_mean_size": 9.0, "mean_absolute_difference_in_changes_between_members_as_percent_of_their_mean_size": 66.7}, "PBEsol against r²SCAN+rVV10": {"on_each_member's_sign": {"agree": 3, "disagree": 0}, "on_each_pair's_order": {"agree": 3, "disagree": 0}, "mean_difference": 0.143, "mean_absolute_difference_as_percent_of_the_mean_size": 9.0, "mean_absolute_difference_in_changes_between_members_as_percent_of_their_mean_size": 73.3}, "LDA against r²SCAN+rVV10": {"on_each_member's_sign": {"agree": 3, "disagree": 0}, "on_each_pair's_order": {"agree": 3, "disagree": 0}, "mean_difference": -0.0333, "mean_absolute_difference_as_percent_of_the_mean_size": 7.1, "mean_absolute_difference_in_changes_between_members_as_percent_of_their_mean_size": 160.0}, "HSE06 against r²SCAN+rVV10": {"on_each_member's_sign": {"agree": 3, "disagree": 0}, "on_each_pair's_order": {"agree": 3, "disagree": 0}, "mean_difference": 0.223, "mean_absolute_difference_as_percent_of_the_mean_size": 14.0, "mean_absolute_difference_in_changes_between_members_as_percent_of_their_mean_size": 46.7}}}, {"quantity": "the polar phase's d33 with its plane clamped, in pm/V", "methods_and_checks": ["DFT, for one domain at 0 K, from structures that the learned potential PET-MAD proposed. Each functional has its own relaxations. Signs are for an axis along the polarisation, as counted from the fluorite structure. This quantity wasn't checked against measurements in HfO2 or ZrO2."], "members": [{"member": "n = 0 (Zr32O64)", "r²SCAN+rVV10": -4.43, "r²SCAN": -3.9, "PBEsol": -4.29, "LDA": -4.76, "HSE06": -3.56}, {"member": "n = 1 (Zr29Ta2CaO64)", "r²SCAN+rVV10": -4.41, "r²SCAN": -3.91, "PBEsol": -4.22, "LDA": -4.72, "HSE06": -3.58}, {"member": "n = 2 (Zr26Ta4Ca2O64)", "r²SCAN+rVV10": -4.07, "r²SCAN": -3.86, "PBEsol": -3.61, "LDA": -3.67, "HSE06": -3.46}], "agreement": {"margin": 0.05, "all methods": {"on_each_member's_sign": {"agree": 3, "disagree": 0}, "on_each_pair's_order": {"agree": 0, "disagree": 0, "too_close_to_tell": 3}}, "r²SCAN against r²SCAN+rVV10": {"on_each_member's_sign": {"agree": 3, "disagree": 0}, "on_each_pair's_order": {"agree": 0, "disagree": 0, "too_close_to_tell": 3}, "mean_difference": 0.413, "mean_absolute_difference_as_percent_of_the_mean_size": 9.6, "mean_absolute_difference_in_changes_between_members_as_percent_of_their_mean_size": 88.9}, "PBEsol against r²SCAN+rVV10": {"on_each_member's_sign": {"agree": 3, "disagree": 0}, "on_each_pair's_order": {"agree": 2, "disagree": 0, "too_close_to_tell": 1}, "mean_difference": 0.263, "mean_absolute_difference_as_percent_of_the_mean_size": 6.1, "mean_absolute_difference_in_changes_between_members_as_percent_of_their_mean_size": 88.9}, "LDA against r²SCAN+rVV10": {"on_each_member's_sign": {"agree": 3, "disagree": 0}, "on_each_pair's_order": {"agree": 2, "disagree": 0, "too_close_to_tell": 1}, "mean_difference": -0.08, "mean_absolute_difference_as_percent_of_the_mean_size": 8.1, "mean_absolute_difference_in_changes_between_members_as_percent_of_their_mean_size": 202.8}, "HSE06 against r²SCAN+rVV10": {"on_each_member's_sign": {"agree": 3, "disagree": 0}, "on_each_pair's_order": {"agree": 2, "disagree": 0, "too_close_to_tell": 1}, "mean_difference": 0.77, "mean_absolute_difference_as_percent_of_the_mean_size": 17.9, "mean_absolute_difference_in_changes_between_members_as_percent_of_their_mean_size": 72.2}}}, {"quantity": "the tetragonal phase's mean static permittivity", "methods_and_checks": ["DFT, for one domain at 0 K, from structures that the learned potential PET-MAD proposed. Each functional has its own relaxations. Against measurements, the static permittivity of stress-free cells in r²SCAN+rVV10 had errors of −31 to +145% (8 values) in HfO2 and its alloys and −11 to +27% (6 values) in ZrO2 and its alloys."], "members": [{"member": "n = 0 (Zr32O64)", "r²SCAN+rVV10": 48.7, "r²SCAN": 56.8, "PBEsol": 51.5, "LDA": 40.2, "HSE06": 52.3}, {"member": "n = 1 (Zr29Ta2CaO64)", "r²SCAN+rVV10": 50.4, "r²SCAN": 55.8, "PBEsol": 52.6, "LDA": 40.9, "HSE06": 46.1}, {"member": "n = 2 (Zr26Ta4Ca2O64)", "note": "In r²SCAN and HSE06 the tetragonal cell has distorted with the cell's own period, and only 23 to 35% of the Hf and Zr that could have eight bonds keep them. That can halve its permittivity. The other methods are in a less distorted form. In r²SCAN+rVV10 the tetragonal cell would deform if it were wholly free, so its permittivity is only that of a held cell. The other methods weren't tested for that. The tetragonal phase's ions don't respond linearly to fields of ±1 MV/cm in r²SCAN+rVV10, so its linear values may hold only for much smaller ones.", "PBEsol": 63.0, "LDA": 42.2, "HSE06": 31.2}]}, {"quantity": "the monoclinic phase's mean static permittivity", "methods_and_checks": ["DFT, for one domain at 0 K, from structures that the learned potential PET-MAD proposed. Each functional has its own relaxations. Against measurements, the static permittivity of stress-free cells in r²SCAN+rVV10 had errors of −31 to +145% (8 values) in HfO2 and its alloys and −11 to +27% (6 values) in ZrO2 and its alloys."], "members": [{"member": "n = 0 (Zr32O64)", "r²SCAN+rVV10": 19.8, "r²SCAN": 20.1, "PBEsol": 20.6, "LDA": 19.5, "HSE06": 19.2}, {"member": "n = 1 (Zr29Ta2CaO64)", "r²SCAN+rVV10": 20.2, "r²SCAN": 20.5, "PBEsol": 21.0, "LDA": 19.8, "HSE06": 19.7}, {"member": "n = 2 (Zr26Ta4Ca2O64)", "r²SCAN+rVV10": 20.3, "r²SCAN": 20.8, "PBEsol": 21.2, "LDA": 20.0, "HSE06": 20.0}], "agreement": {"margin": 0.2, "all methods": {"on_each_member's_sign": {"agree": 3, "disagree": 0}, "on_each_pair's_order": {"agree": 2, "disagree": 0, "too_close_to_tell": 1}}, "r²SCAN against r²SCAN+rVV10": {"on_each_member's_sign": {"agree": 3, "disagree": 0}, "on_each_pair's_order": {"agree": 2, "disagree": 0, "too_close_to_tell": 1}, "mean_difference": 0.367, "mean_absolute_difference_as_percent_of_the_mean_size": 1.8, "mean_absolute_difference_in_changes_between_members_as_percent_of_their_mean_size": 40.0}, "PBEsol against r²SCAN+rVV10": {"on_each_member's_sign": {"agree": 3, "disagree": 0}, "on_each_pair's_order": {"agree": 2, "disagree": 0, "too_close_to_tell": 1}, "mean_difference": 0.833, "mean_absolute_difference_as_percent_of_the_mean_size": 4.1, "mean_absolute_difference_in_changes_between_members_as_percent_of_their_mean_size": 20.0}, "LDA against r²SCAN+rVV10": {"on_each_member's_sign": {"agree": 3, "disagree": 0}, "on_each_pair's_order": {"agree": 2, "disagree": 0, "too_close_to_tell": 1}, "mean_difference": -0.333, "mean_absolute_difference_as_percent_of_the_mean_size": 1.7, "mean_absolute_difference_in_changes_between_members_as_percent_of_their_mean_size": 20.0}, "HSE06 against r²SCAN+rVV10": {"on_each_member's_sign": {"agree": 3, "disagree": 0}, "on_each_pair's_order": {"agree": 2, "disagree": 0, "too_close_to_tell": 1}, "mean_difference": -0.467, "mean_absolute_difference_as_percent_of_the_mean_size": 2.3, "mean_absolute_difference_in_changes_between_members_as_percent_of_their_mean_size": 60.0}}}]}